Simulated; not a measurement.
{"material": "amorphous Si₆₃Zn₃₇ oxide", "family": "optical oxide films and glasses", "design": {"base": "Si", "second": "Zn", "second_percent": 37, "third": null, "third_percent": 0, "fourth": null, "fourth_percent": 0}, "nominal_atomic_percent": {"O": 61.98, "Si": 23.95, "Zn": 14.07}, "method": "One cell of this glass, which learned potentials quenched from the melt and DFT then relaxed. One cell's values scatter about the glass's. Springs kept the hot anions from pairing. So fast a quench leaves more disorder than a real glass has, and the composition may really crystallise or unmix. VASP then calculated the cells in r²SCAN+rVV10 at one k-point, without spin. A cell counts as relaxed if no force is over 0.15 eV/Å. A learned potential proposes how the ions follow a strain or a field, and directions in which it slides are pinned. That can leave one cell's modulus a fifth too high. The moduli are Voigt's averages, an upper bound. Neighbours are counted within 1.32 times the cation's usual distance to its three nearest anions, and their means are over the cations. The mean bond length averages each kind of bond's median. The formation energy is from the elements' crystals and molecules, whose runs had their own cutoff and k-meshes, with no correction. The electrons' responses are plain r²SCAN's. The spectrum is of independent electrons on a finer mesh, with the empty bands raised by HSE06's shift. Tauc's line is fitted where α is 30,000 to 200,000 per cm, and no gap is given where it ends well below the cells' lowest transitions. The index is at 633 nm, from ε∞ in a finite field, with that spectrum's dispersion.", "check_against_measurements": {"summary": "Against measurements on dense films and bulk glasses of oxides and oxynitrides, this method's mean error, and its root-mean-square error in a change, were: density 1% low and 5% (45 cases); Young's modulus 18% low and 21% (29 cases); index 1% high and 3% (34 cases); dielectric constant κ 3% low and 37% (76 cases); Tauc gap 13% low and 23% (31 cases, and 1 with no value). Over amorphous materials of all sorts, they were 1% high and 2% for 50 bond lengths, and 1% high and 13% for 53 coordination numbers. No formation energy or thermal conductivity was compared.", "properties": {"density": {"bar": "met", "least_change_taken_as_resolved": "12%"}, "Young's modulus": {"bar": "missed, with an error in a change of 21% (23% among films), against a bar of 11% and 64% for predicting no change", "least_change_taken_as_resolved": "26%"}, "refractive index": {"bar": "missed, with an error in a change of 4.1% among films, against a bar of 3.5% and 19% for predicting no change", "least_change_taken_as_resolved": "7%"}, "dielectric constant κ": {"bar": "missed, with an error in a change of 37% (45% among films), against a bar of 15% and 90% for predicting no change", "least_change_taken_as_resolved": "57%"}, "Tauc gap": {"bar": "missed, with an error in a change of 23%, against a bar of 9% and 39% for predicting no change", "least_change_taken_as_resolved": "26%"}, "mean bond length": {"bar": "missed, with an error in a change of 2.7% among films, against a bar of 2% and 22% for predicting no change", "least_change_taken_as_resolved": "4%"}, "mean coordination number": {"bar": "missed, with an error in a change of 13% (15% among films), against a bar of 10% and 69% for predicting no change", "least_change_taken_as_resolved": "17%"}}}, "atoms_in_the_cell": {"O": 62, "Si": 24, "Zn": 14}, "density_g_per_cm3": 3.157, "youngs_modulus_gpa": 67.121, "mean_coordination": 4.105, "mean_bond_length_angstrom": 1.765, "formation_energy_ev_per_atom": -2.568, "static_dielectric_constant": 7.068, "refractive_index": 1.595, "tauc_gap_ev": 4.595, "bulk_modulus_gpa": 46.952, "shear_modulus_gpa": 26.599, "electronic_dielectric_constant": 2.506, "hse06_gap_between_levels_at_gamma_ev": 4.747, "failures": [], "structure_from_the_learned_potential": {"cubic_cell_side_angstrom": 11.108, "positions_angstrom": {"O": [[2.773, 6.148, 10.772], [10.701, 2.039, 10.426], [7.34, 7.64, 1.049], [0.501, 6.839, 0.885], [3.484, 3.235, 0.95], [2.738, 10.752, 0.503], [2.632, 1.279, 4.401], [2.039, 5.159, 1.947], [7.337, 0.986, 3.019], [11.025, 1.317, 4.244], [7.707, 5.198, 1.723], [4.841, 9.896, 10.324], [8.14, 1.098, 10.51], [2.439, 5.875, 5.651], [1.419, 2.688, 2.617], [3.663, 3.766, 3.523], [1.453, 8.854, 9.614], [6.406, 3.262, 4.085], [0.841, 4.291, 10.865], [8.887, 5.62, 8.103], [4.743, 1.313, 10.823], [1.504, 8.088, 6.834], [0.907, 7.514, 4.393], [9.581, 8.944, 0.141], [7.226, 9.109, 10.042], [6.809, 0.211, 7.631], [1.322, 3.241, 5.361], [8.827, 3.202, 0.716], [3.101, 0.243, 9.07], [7.03, 3.687, 7.673], [10.832, 3.98, 8.49], [10.862, 9.989, 5.408], [9.6, 0.829, 1.52], [7.541, 10.169, 1.306], [3.286, 6.011, 8.121], [3.304, 10.02, 5.261], [8.385, 5.384, 5.228], [0.071, 6.521, 9.145], [7.45, 4.732, 10.148], [8.216, 10.277, 5.626], [9.296, 10.207, 3.291], [3.625, 2.052, 7.213], [9.394, 0.908, 7.272], [7.134, 7.04, 3.62], [5.168, 7.302, 10.43], [6.321, 6.119, 8.214], [4.798, 6.984, 6.184], [5.325, 6.076, 2.02], [7.295, 7.621, 6.236], [4.506, 4.399, 6.375], [11.063, 5.933, 6.573], [7.532, 1.694, 5.567], [6.093, 3.353, 0.859], [1.269, 9.919, 2.604], [2.991, 8.331, 1.846], [9.273, 7.958, 4.717], [1.779, 2.501, 9.079], [4.738, 3.733, 9.724], [1.37, 0.472, 7.294], [5.193, 0.855, 4.607], [5.588, 8.58, 8.116], [3.876, 10.708, 2.771]], "Si": [[3.821, 0.014, 10.482], [4.749, 2.9, 0.005], [1.27, 2.188, 4.184], [10.515, 5.535, 8.065], [8.039, 8.923, 0.38], [0.472, 3.216, 9.704], [5.652, 8.654, 9.723], [6.889, 6.547, 2.119], [1.468, 5.603, 0.464], [2.651, 3.691, 2.279], [8.012, 0.474, 6.612], [6.026, 7.36, 7.151], [8.359, 0.003, 2.291], [6.542, 1.659, 4.26], [7.479, 4.994, 8.54], [7.531, 4.116, 0.537], [2.748, 9.932, 1.908], [8.051, 6.903, 4.972], [3.749, 5.815, 6.581], [9.424, 9.556, 4.841], [2.46, 1.391, 8.1], [3.762, 0.104, 4.321], [9.337, 1.78, 0.14], [1.12, 6.821, 5.852]], "Zn": [[5.37, 4.379, 2.967], [1.577, 9.332, 5.092], [3.223, 3.228, 5.529], [1.941, 7.19, 8.811], [11.034, 8.067, 10.491], [4.049, 7.096, 0.925], [7.466, 3.859, 5.74], [4.405, 5.649, 9.643], [11.059, 0.099, 2.766], [5.111, 3.141, 7.834], [1.394, 9.813, 8.042], [7.448, 11.084, 9.304], [10.897, 0.791, 6.174], [1.201, 7.582, 2.533]]}}, "structure_relaxed_by_dft": {"cubic_cell_side_angstrom": 11.073, "positions_angstrom": {"O": [[2.76, 6.132, 10.702], [10.683, 2.004, 10.369], [7.332, 7.625, 1.045], [0.469, 6.809, 0.842], [3.477, 3.228, 0.978], [2.694, 10.729, 0.543], [2.597, 1.268, 4.34], [2.037, 5.181, 1.925], [7.305, 1.007, 2.998], [10.945, 1.334, 4.255], [7.685, 5.185, 1.74], [4.78, 9.812, 10.34], [8.1, 1.116, 10.455], [2.456, 5.836, 5.613], [1.371, 2.734, 2.637], [3.614, 3.795, 3.554], [1.487, 8.835, 9.551], [6.386, 3.287, 4.063], [0.857, 4.245, 10.825], [8.875, 5.609, 8.083], [4.719, 1.278, 10.83], [1.533, 8.052, 6.794], [0.91, 7.475, 4.362], [9.559, 8.943, 0.102], [7.193, 9.092, 9.99], [6.711, 0.243, 7.593], [1.308, 3.21, 5.411], [8.83, 3.207, 0.702], [3.104, 0.221, 9.045], [7.033, 3.655, 7.675], [10.811, 3.951, 8.446], [10.814, 9.958, 5.415], [9.567, 0.828, 1.498], [7.501, 10.147, 1.285], [3.324, 5.983, 8.076], [3.277, 10.018, 5.314], [8.359, 5.371, 5.22], [0.105, 6.488, 9.111], [7.42, 4.751, 10.134], [8.156, 10.253, 5.601], [9.259, 10.187, 3.277], [3.645, 2.011, 7.169], [9.316, 0.883, 7.294], [7.092, 7.029, 3.625], [5.18, 7.242, 10.399], [6.307, 6.098, 8.174], [4.81, 6.961, 6.118], [5.298, 6.077, 2.012], [7.301, 7.622, 6.239], [4.551, 4.372, 6.337], [11.038, 5.908, 6.538], [7.509, 1.711, 5.543], [6.093, 3.32, 0.858], [1.275, 9.927, 2.697], [2.928, 8.286, 1.835], [9.25, 7.94, 4.692], [1.812, 2.49, 9.039], [4.722, 3.684, 9.698], [1.361, 0.469, 7.263], [5.163, 0.89, 4.603], [5.531, 8.553, 8.087], [3.89, 10.616, 2.803]], "Si": [[3.785, 11.063, 10.477], [4.74, 2.87, 0.029], [1.234, 2.198, 4.197], [10.5, 5.51, 8.031], [8.017, 8.906, 0.358], [0.49, 3.182, 9.655], [5.622, 8.614, 9.696], [6.868, 6.539, 2.117], [1.453, 5.584, 0.424], [2.627, 3.704, 2.288], [7.941, 0.481, 6.592], [6.009, 7.347, 7.121], [8.32, 0.013, 2.273], [6.512, 1.685, 4.236], [7.466, 4.981, 8.523], [7.515, 4.106, 0.547], [2.723, 9.892, 1.941], [8.028, 6.893, 4.963], [3.775, 5.782, 6.532], [9.378, 9.539, 4.825], [2.471, 1.363, 8.064], [3.746, 0.107, 4.335], [9.315, 1.778, 0.119], [1.139, 6.788, 5.823]], "Zn": [[5.317, 4.439, 3.037], [1.557, 9.327, 4.989], [3.219, 3.21, 5.535], [1.987, 7.151, 8.796], [11.019, 8.07, 10.416], [4.024, 7.093, 0.901], [7.45, 3.846, 5.736], [4.419, 5.592, 9.609], [11.018, 0.143, 2.754], [5.127, 3.086, 7.813], [1.45, 9.738, 7.931], [7.43, 11.055, 9.242], [10.835, 0.788, 6.192], [1.185, 7.438, 2.519]]}}, "run_times": ["melt and quench on the learned potential PET-MAD-S 1.6 (with VASP's single points, to correct its pressure), 6 runs (100 atoms): 8,144 to 8,860 s each on 4 vCPUs (AMD EPYC).", "r²SCAN+rVV10 relaxation in VASP, 6 runs (100 atoms): 645 to 2,121 s each on 16 vCPUs (AMD EPYC, Intel Xeon).", "r²SCAN response to a field in VASP, 4 runs (100 atoms): 1,252 to 1,984 s each on 16 vCPUs (AMD EPYC).", "r²SCAN+rVV10 force constants in VASP, 4 runs (100 atoms): 1,203 to 1,679 s each on 16 vCPUs (AMD EPYC).", "r²SCAN+rVV10 elastic constants in VASP, 6 runs (100 atoms): 1,533 to 2,630 s each on 16 vCPUs (AMD EPYC, Intel Xeon).", "HSE06 levels in VASP, 4 runs (100 atoms): 194 to 347 s each on 16 vCPUs (AMD EPYC, Intel Xeon).", "r²SCAN optical spectrum in VASP, 4 runs (100 atoms): 463 to 755 s each on 16 vCPUs (AMD EPYC, Intel Xeon).", "r²SCAN response to a field in VASP (again, by damped steps, as the Born charges had missed their sum rule), 2 runs (100 atoms): 2,606 to 3,045 s each on 16 vCPUs (AMD EPYC)."]}